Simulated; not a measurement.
{"material": "amorphous SiO₂/largely crystalline HfO₂ with an oxide layer of 75% Ta and 25% Cs", "family": "dipole layers between amorphous silica and largely crystalline hafnia", "design": {"dopant": "Ta", "codopant": "Cs", "share": 25}, "added_cations_1e14_per_cm2": {"Cs": 1.81, "Ta": 5.44}, "method": "Learned potentials made this structure. NEP89 quenched the two films, and PET-MAD relaxed them, and then, with every mass set to 25 u, melted the middle of the stack at 5000 K, held it at 3200 K for 4.5 ps, cooled it to 1400 K in 9 ps and then to 100 K, and relaxed it. r²SCAN at 500 eV (PAW, Γ point, dipole correction) then relaxed it for up to 12 steps, towards 0.12 eV/Å. Atoms tagged 0 stayed where the potentials put them, and those tagged 2 moved as one body. The undoped stacks' and crystalline oxides' values were calculated beforehand in the DFT code, with the same PAW files. A threshold shift is the vacuum step of a blank, which is the same stack with a layer of HfO₂, less this stack's.", "check_against_measurements": "This method missed its check: for six elements, differences between mean shifts were 0.32 V off, where 0.25 was allowed and predicting no change gives 0.44. That supports a large change's direction, and not its size. The other quantities are unchecked. No measured shift was compared for Cs.", "limits": "There is no silicon channel, gate metal or fixed charge, and the layer was put at the interface by hand. The potentials have no explicit long-range electrostatics. PET-MAD's energies favour large dipoles more than r²SCAN's do, so it probably exaggerates differences between layers. The slab's free faces can set its gap. The melt's height is fixed by an assumed volume for each oxide, which the added thickness mostly repeats.", "note": "This is one small glass. Its step scatters from glass to glass by 0.6 to 1.2 V, depending on the layer, so only the mean of many is a prediction. A state's shares are as the DFT code divides it among the atoms, and another division would give other shares.", "zero_of_the_shifts": "The blank only adds HfO₂ to HfO₂, which should shift nothing, yet its vacuum step lies 0.26 ± 0.05 V from that of the stack with no layer, for an unknown cause. So the zero of these shifts is unsure by about that much, and those from the blank were mostly more negative than the measured ones.", "threshold_shift_of_all_cells_V": {"mean": -0.837, "standard_error": 0.093, "cells": 128, "mean_from_the_stack_with_no_layer": -0.572}, "r2SCAN": {"vacuum_step_hafnia_less_silica_eV": 0.165, "slab_gap_eV": 3.571, "highest_filled_state_shares": {"Si": 0.0, "O": 0.94, "Hf": 0.05, "Ta": 0.01, "Cs": 0.0}, "lowest_empty_state_shares": {"Si": 0.0, "O": 0.37, "Hf": 0.14, "Ta": 0.49, "Cs": 0.0}, "threshold_shift_V": -2.006, "largest_force_left_eV_per_angstrom": 2.673, "dopants": {"Cs": {"effective_coordination_number": 6.88, "oxygen_bond_angstrom": 3.144, "share_of_its_oxygens_on_Si": 0.53, "share_of_its_oxygens_on_Hf": 0.4}, "Ta": {"effective_coordination_number": 4.95, "oxygen_bond_angstrom": 1.935, "share_of_its_oxygens_on_Si": 0.15, "share_of_its_oxygens_on_Hf": 0.69}}, "Si_O_Si_bridges": 46, "oxygens_on_one_Si": 4, "O_O_bonds": 0}, "structure_from_the_learned_potentials": {"cell_angstrom": [10.5, 10.5, 30.0], "elements": "Si O O O O Si Si O O O Si O Si O O Si Si O Si Si O O O O O O O Si O O Si O O O O O O O Si O Si Si O O Si O Si O O O O Si O O O O Si O O O Si O O Si O O Si O O Si Si Si O O O O Hf O O Hf Hf O O O O O Hf O O O O O Hf O O O Hf O O O O O O Hf O O Hf Hf Hf O O O O O Hf O O Hf Hf Hf O O Hf O O Hf O O O O Hf Hf O O Hf O Hf O Hf Hf O Hf Hf O O Ta O Cs O O O O Cs O Ta O O Ta Ta O O Ta O O O Ta O O", "tags": "111110100100100011010101010011010011110010011010100100100001111001011011112111211211121112121122212211112122121221111112222221212122112222122222111111111111111111111111", "positions_angstrom": [[9.292, 4.555, 11.676], [6.864, 7.819, 12.122], [2.113, 8.398, 11.158], [8.416, 9.89, 12.272], [8.588, 5.097, 13.046], [1.683, 9.349, 5.899], [9.203, 6.842, 9.566], [3.358, 4.165, 8.494], [4.925, 0.256, 5.656], [8.706, 8.135, 10.39], [9.61, 0.079, 6.083], [5.833, 0.377, 8.123], [3.441, 1.942, 11.401], [0.012, 7.313, 8.775], [5.95, 8.423, 5.327], [5.747, 9.278, 8.393], [8.235, 2.071, 10.026], [2.674, 3.289, 11.875], [7.364, 8.308, 6.171], [6.186, 1.15, 12.077], [2.105, 6.207, 7.742], [0.266, 4.056, 12.123], [8.967, 1.576, 5.905], [9.683, 1.538, 13.182], [4.511, 8.769, 7.447], [5.565, 8.844, 9.935], [7.072, 8.589, 7.754], [4.584, 9.181, 5.853], [9.464, 1.136, 10.544], [2.78, 0.51, 11.793], [1.116, 0.447, 8.204], [4.994, 2.145, 16.0], [8.209, 4.13, 6.595], [3.106, 8.949, 5.175], [9.366, 7.541, 13.032], [2.404, 5.913, 12.214], [6.877, 1.403, 10.614], [5.599, 10.14, 12.19], [8.014, 2.541, 6.827], [8.266, 6.064, 8.495], [8.408, 8.305, 11.982], [0.682, 6.831, 7.37], [0.907, 7.991, 6.292], [0.433, 10.038, 12.111], [5.607, 8.674, 11.549], [1.533, 2.036, 8.189], [9.612, 0.459, 12.024], [8.243, 2.182, 8.399], [1.521, 4.904, 10.035], [2.145, 10.183, 7.21], [6.48, 2.259, 6.419], [1.715, 9.959, 11.158], [10.131, 0.107, 7.64], [10.202, 5.732, 6.714], [7.099, 1.587, 13.297], [7.892, 6.78, 6.002], [8.597, 5.654, 6.946], [3.987, 2.076, 7.229], [8.492, 9.428, 5.763], [9.55, 5.801, 10.72], [1.7, 4.546, 11.604], [3.581, 6.496, 9.952], [8.4, 3.489, 10.85], [5.31, 1.259, 6.86], [0.48, 10.253, 5.204], [3.592, 1.927, 9.805], [3.064, 2.584, 8.427], [1.339, 10.36, 9.668], [4.386, 7.743, 12.091], [2.675, 5.5, 9.062], [3.079, 7.144, 11.368], [9.344, 6.232, 14.043], [3.716, 0.025, 21.079], [1.927, 9.99, 19.299], [1.897, 9.278, 23.011], [8.643, 1.257, 16.033], [7.058, 9.622, 19.302], [7.278, 5.27, 17.586], [8.896, 9.278, 23.009], [5.256, 1.361, 20.682], [1.943, 6.647, 20.73], [3.648, 8.952, 24.823], [3.408, 7.854, 20.383], [3.358, 1.854, 18.891], [0.268, 0.234, 21.07], [1.893, 1.306, 22.809], [10.376, 9.667, 19.334], [1.47, 3.126, 19.954], [3.612, 5.346, 21.232], [5.396, 4.027, 23.009], [2.375, 5.501, 16.125], [8.897, 4.03, 23.013], [5.195, 6.686, 20.677], [9.015, 5.876, 19.148], [3.646, 1.26, 24.764], [0.146, 6.512, 24.774], [3.648, 10.391, 23.293], [4.866, 2.1, 12.119], [7.147, 6.51, 24.769], [1.898, 4.03, 23.008], [0.155, 5.385, 21.106], [5.395, 0.222, 18.892], [9.107, 3.183, 19.495], [7.404, 4.256, 19.315], [0.149, 3.7, 24.823], [8.57, 0.433, 18.972], [5.396, 7.806, 24.399], [0.146, 10.393, 23.294], [6.059, 3.802, 16.551], [7.145, 3.701, 24.825], [4.041, 3.856, 17.614], [0.146, 8.954, 24.822], [8.894, 1.307, 22.813], [5.757, 3.241, 19.955], [3.576, 3.845, 19.702], [7.381, 8.183, 17.704], [9.973, 8.16, 17.813], [0.216, 4.462, 19.092], [9.142, 6.914, 20.834], [8.896, 7.807, 24.4], [8.898, 6.558, 22.815], [3.648, 6.51, 24.771], [5.396, 2.555, 24.399], [5.394, 1.306, 22.813], [0.146, 1.26, 24.766], [2.032, 1.232, 20.629], [7.145, 8.952, 24.824], [0.426, 7.89, 20.444], [5.394, 6.554, 22.816], [2.125, 5.464, 19.023], [8.897, 2.555, 24.399], [1.896, 7.808, 24.403], [7.136, 5.687, 20.979], [8.583, 8.666, 20.236], [0.147, 5.145, 23.3], [5.398, 9.277, 23.007], [3.648, 5.144, 23.298], [7.147, 1.259, 24.77], [3.769, 9.396, 18.858], [7.147, 5.142, 23.297], [1.895, 6.558, 22.818], [1.897, 2.555, 24.395], [7.148, 10.393, 23.296], [3.646, 3.701, 24.823], [7.324, 2.752, 17.765], [8.474, 2.306, 14.521], [3.632, 2.566, 21.255], [1.136, 9.136, 15.524], [3.308, 0.037, 16.995], [0.321, 5.763, 14.472], [10.42, 5.52, 17.172], [9.916, 3.437, 14.912], [5.457, 5.006, 13.066], [8.547, 6.686, 15.38], [0.776, 4.389, 15.901], [0.098, 3.177, 17.458], [2.06, 2.81, 15.911], [9.218, 1.819, 17.842], [8.643, 6.903, 17.328], [7.193, 3.636, 14.962], [5.146, 5.638, 16.028], [3.399, 1.889, 16.929], [6.829, 0.123, 21.121], [0.157, 0.6, 17.822], [4.858, 5.633, 19.021], [3.812, 5.947, 17.265], [3.646, 7.793, 17.582], [5.664, 8.295, 19.75]]}, "structure_after_r2SCAN": {"cell_angstrom": [10.5, 10.5, 30.0], "elements": "Si O O O O Si Si O O O Si O Si O O Si Si O Si Si O O O O O O O Si O O Si O O O O O O O Si O Si Si O O Si O Si O O O O Si O O O O Si O O O Si O O Si O O Si O O Si Si Si O O O O Hf O O Hf Hf O O O O O Hf O O O O O Hf O O O Hf O O O O O O Hf O O Hf Hf Hf O O O O O Hf O O Hf Hf Hf O O Hf O O Hf O O O O Hf Hf O O Hf O Hf O Hf Hf O Hf Hf O O Ta O Cs O O O O Cs O Ta O O Ta Ta O O Ta O O O Ta O O", "tags": "111110100100100011010101010011010011110010011010100100100001111001011011112111211211121112121122212211112122121221111112222221212122112222122222111111111111111111111111", "positions_angstrom": [[9.196, 4.586, 11.713], [6.773, 7.851, 12.121], [2.023, 8.383, 11.078], [8.336, 9.913, 12.204], [8.422, 5.159, 13.024], [1.683, 9.349, 5.899], [9.199, 6.842, 9.573], [3.358, 4.165, 8.494], [4.925, 0.256, 5.656], [8.659, 8.104, 10.411], [9.61, 0.079, 6.083], [5.833, 0.377, 8.123], [3.371, 1.943, 11.403], [0.012, 7.313, 8.775], [5.95, 8.423, 5.327], [5.747, 9.278, 8.393], [8.212, 2.103, 10.04], [2.57, 3.27, 11.865], [7.364, 8.308, 6.171], [6.102, 1.167, 12.019], [2.105, 6.207, 7.742], [0.185, 4.106, 12.141], [8.967, 1.576, 5.905], [9.588, 1.474, 13.278], [4.511, 8.769, 7.447], [5.52, 8.806, 9.91], [7.072, 8.589, 7.754], [4.584, 9.181, 5.853], [9.443, 1.2, 10.594], [2.732, 0.497, 11.777], [1.116, 0.447, 8.204], [4.571, 2.054, 16.044], [8.209, 4.13, 6.595], [3.106, 8.949, 5.175], [9.218, 7.579, 13.11], [2.333, 5.92, 12.21], [6.833, 1.425, 10.574], [5.477, 10.177, 12.097], [8.014, 2.541, 6.827], [8.266, 6.064, 8.495], [8.326, 8.318, 11.995], [0.682, 6.831, 7.37], [0.907, 7.991, 6.292], [0.366, 10.026, 12.114], [5.525, 8.69, 11.531], [1.533, 2.036, 8.189], [9.557, 0.47, 12.064], [8.243, 2.182, 8.399], [1.496, 4.901, 10.017], [2.145, 10.183, 7.21], [6.48, 2.259, 6.419], [1.646, 9.954, 11.164], [10.131, 0.107, 7.64], [10.202, 5.732, 6.714], [6.985, 1.518, 13.278], [7.892, 6.78, 6.002], [8.597, 5.654, 6.946], [3.987, 2.076, 7.229], [8.492, 9.428, 5.763], [9.523, 5.794, 10.724], [1.626, 4.551, 11.596], [3.574, 6.472, 9.974], [8.332, 3.519, 10.867], [5.31, 1.259, 6.86], [0.48, 10.253, 5.204], [3.561, 1.925, 9.808], [3.064, 2.584, 8.427], [1.296, 10.382, 9.675], [4.283, 7.798, 12.086], [2.675, 5.5, 9.062], [3.002, 7.151, 11.356], [9.102, 6.256, 14.108], [3.153, -0.077, 21.073], [1.374, 9.812, 19.247], [1.356, 9.169, 23.112], [8.531, 1.333, 16.162], [6.552, 9.569, 19.352], [6.838, 5.116, 17.627], [8.355, 9.169, 23.111], [4.715, 1.262, 20.782], [1.424, 6.563, 20.848], [3.106, 8.843, 24.925], [2.89, 7.769, 20.494], [2.78, 1.771, 18.97], [-0.219, 0.007, 21.258], [1.352, 1.196, 22.911], [9.85, 9.565, 19.5], [0.986, 3.131, 20.1], [3.101, 5.273, 21.328], [4.855, 3.918, 23.111], [1.976, 5.441, 16.285], [8.356, 3.921, 23.114], [4.669, 6.651, 20.811], [8.492, 5.854, 19.221], [3.105, 1.15, 24.865], [-0.396, 6.402, 24.876], [3.107, 10.282, 23.394], [4.812, 2.157, 12.076], [6.606, 6.401, 24.87], [1.357, 3.921, 23.109], [-0.38, 5.315, 21.19], [4.882, 0.173, 18.948], [8.563, 3.215, 19.653], [6.837, 4.238, 19.432], [-0.392, 3.591, 24.924], [8.118, 0.141, 18.757], [4.855, 7.697, 24.501], [-0.396, 10.284, 23.395], [5.683, 3.652, 16.588], [6.604, 3.591, 24.926], [3.657, 3.744, 17.752], [-0.395, 8.845, 24.924], [8.353, 1.197, 22.914], [5.256, 3.134, 20.089], [3.042, 3.744, 19.826], [6.852, 8.033, 17.744], [9.482, 8.069, 17.886], [-0.292, 4.421, 19.197], [8.6, 6.835, 20.944], [8.355, 7.697, 24.502], [8.357, 6.448, 22.917], [3.107, 6.401, 24.873], [4.855, 2.446, 24.5], [4.853, 1.196, 22.914], [-0.395, 1.151, 24.867], [1.407, 1.156, 20.662], [6.604, 8.842, 24.925], [-0.111, 7.79, 20.56], [4.853, 6.444, 22.917], [1.638, 5.413, 19.125], [8.356, 2.446, 24.5], [1.354, 7.698, 24.505], [6.616, 5.631, 21.066], [8.044, 8.582, 20.311], [-0.394, 5.036, 23.402], [4.856, 9.168, 23.109], [3.106, 5.035, 23.4], [6.606, 1.15, 24.872], [3.27, 9.32, 18.996], [6.606, 5.033, 23.399], [1.354, 6.448, 22.92], [1.356, 2.446, 24.497], [6.607, 10.284, 23.398], [3.105, 3.592, 24.925], [6.859, 2.599, 17.915], [8.27, 2.232, 14.582], [3.092, 2.454, 21.348], [1.022, 8.585, 15.709], [2.843, -0.028, 17.048], [0.062, 5.802, 14.598], [9.986, 5.428, 17.27], [9.599, 3.514, 14.867], [5.406, 5.126, 13.177], [8.189, 6.631, 15.395], [0.399, 4.349, 16.018], [-0.417, 3.079, 17.517], [1.644, 2.746, 16.039], [8.708, 1.809, 18.126], [8.172, 6.839, 17.387], [6.895, 3.482, 15.051], [4.748, 5.505, 16.113], [2.986, 1.808, 17.026], [6.321, 0.053, 21.169], [-0.294, 0.914, 18.752], [4.446, 5.552, 19.167], [3.46, 5.83, 17.39], [3.248, 7.673, 17.715], [5.162, 8.251, 19.848]]}, "run_times": ["melt and quench of 2 cells with the learned potential PET-MAD, 64 runs (168 atoms): 2,110 to 6,771 s each on 4 vCPUs (AMD EPYC, Intel Xeon).", "r²SCAN relaxation, 128 runs (168 atoms): 144 to 1,174 s each on 16 vCPUs (AMD EPYC, Intel Xeon).", "HSE06 single point, 4 runs (168 atoms): 467 to 1,101 s each on 16 vCPUs (AMD EPYC)."]}